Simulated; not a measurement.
{"formula": "KHg3F7", "space_group": "C2/m", "property": "refractive index and optical absorption", "method": {"name": "r²SCAN by independent particles, moved to HSE06's gap, without excitons, local fields, phonons or spin–orbit coupling", "program": "dft", "known_error": "In our tests on 54 crystals with direct gaps over 1.2 eV, it missed the refractive index measured below the gap by 3% on average, while Abbe numbers were about a quarter too high, and absorption near the edge was often only half the measured."}, "notes": ["If p, d or f levels of Hg form a band edge, spin–orbit coupling mixes them, which can brighten a weak or forbidden transition, though not one that parity forbids, and can shrink the spread between polarisations.", "The onsets share the error of HSE06's gap. In our tests on 150 semiconductors to which it gave 1 to 4 eV, HSE06 missed the measured gap by 0.3 eV on average, and was up to about 1 eV too narrow in ionic ones.", "The remaining notes are on the crystal's structure and ground state.", "The gap of a halide in r²SCAN is typically 25 to 35% too narrow, by our tests.", "With spin–orbit coupling a gap in r²SCAN is usually too narrow, so it needn't be nearer the real one than the gap without."], "caution": "Some of these results are doubtful; see the notes after them.", "values": {"refractive_index_at_long_wavelengths": 1.68, "electronic_permittivity": 2.81, "refractive_index_at_589_nm": 1.71, "refractive_index_at_589_nm_by_polarisation": {"at 57° from c": 1.69, "at 30° from a": 1.69, "along b": 1.75}, "birefringence_at_long_wavelengths": 0.05, "birefringence_at_589_nm": 0.058, "abbe_number": 28, "onset_of_direct_absorption_at_1_per_μm_eV": 3.7, "onset_above_band_gap_eV": 0.77, "onset_of_direct_absorption_at_10_per_μm_eV": 4.82, "direct_absorption_at_589_nm_per_μm": 0, "efficiency_of_an_ideal_solar_cell_0.5_μm_thick_by_direct_absorption_percent": 1.2}, "structure": {"cell": {"a": 7.664, "b": 8.329, "c": 6.245, "beta": 117.26}, "sites": [["K", "2a", 0, 0, 0], ["Hg", "2b", 0, 0.5, 0], ["Hg", "4h", 0, 0.2686, 0.5], ["F", "2c", 0, 0, 0.5], ["F", "4i", 0.3711, 0, 0.2609], ["F", "8j", 0.1549, 0.2805, 0.2454]], "relaxed_in": "r²SCAN", "starting_structure": "a calculated one from the Alexandria database"}, "ground_state": {"method": "r²SCAN", "program": "dft", "energy_above_hull_meV_per_atom": 29, "magnetic_order": "none"}, "notes_on_the_results": {"notes": ["Every transition is moved up by 1.27 eV, which makes the least direct gap 3.15 eV, as in HSE06. The band gap in HSE06 is 2.94 eV, and without phonons nothing is absorbed between the two.", "The transition across r²SCAN's least direct gap, at Γ, is weak: its Kane energy 2|p|²/m is 0.05 eV, as a mean over polarisations. The first transition at that point whose mean Kane energy is 1 eV or more lies 1.58 eV higher.", "Direct absorption that is under 1 per μm, but can still matter in a thick piece, begins at the least direct gap of 3.15 eV.", "Some polarisation reaches 1 per μm at 3.29 eV, and at 4.21 eV all of them do, a spread of 0.92 eV. The first polarisation lies along b and the last at 30° from a, 90° apart.", "Up to 10 eV, the mean ε₂, smoothed by 0.1 eV, has a peak of 1.8 at 6.6 eV.", "Sunlight (AM1.5G) offers 2.2 mA/cm² above the band gap of 2.94 eV, of which a film 500 nm thick on a mirror, with no reflection at its front, absorbs 0.5 by direct transitions. With only the radiative loss of a perfect absorber with that gap, a film's efficiency would be 1.2%.", "Spin–orbit coupling, which is left out, narrows the least direct gap by 0.11 eV, and may move the onsets by as much."]}, "run_times": {"this_property": ["HSE06 single point with band energies (11 atoms, 48 k-points, bands at 4 k-points): 29 s on 16 vCPUs (Intel Xeon).", "r²SCAN single point with independent-particle optics (11 atoms, 100 k-points, 96 bands, k·p interpolation between the k-points): 62 s on 4 vCPUs (Intel Xeon).", "r²SCAN single point with independent-particle optics (11 atoms, 100 k-points, 1 k-point for the optics, 17 empty bands): 22 s on 4 vCPUs (Intel Xeon).", "Together these used 13 vCPU-minutes."]}}